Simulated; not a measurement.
{"series": "Crystals of Sc with 1 ligand bound by 3 C, 2 ligands bound by 5 C", "what_changes": "the ligands, or the crystal's form", "about": "These values are gathered from the members' own records, and the series may have further members that aren't given here. A pair of members is compared in the methods that have both. The methods disagree on it if two put it in opposite orders, each by more than any stated margin, and it's otherwise too close to tell if one is within that margin. Signs are counted likewise. A percentage is null where the mean size is within the margin. Agreement between methods doesn't show that they're right.", "quantities": [{"quantity": "the static energy of sublimation, in kJ/mol", "methods_and_checks": ["Plane-wave PAW DFT in VASP 6.6.1, at 520 eV, without spin–orbit coupling. rev-vdW-DF2 relaxed the crystal, with its cell and in its starting symmetry unless a mode at Γ proved clearly unstable, and the free molecule. r²SCAN-D4, r²SCAN+rVV10 and, in all but the dearest crystals, PBE0-D4 are single points on those structures. The compound is taken to stay this crystal and to evaporate whole: melting, other crystal forms, the loss of a ligand and decomposition weren't calculated, so a value doesn't show that it can be sublimed. In a check against measurements, rev-vdW-DF2 met our marks for enthalpies and temperatures, but missed our mark for changes between like compounds. They're mostly halides, carbonyls, cyclopentadienyls and β-diketonates, with no amide or alkoxide. Some vibrations, single points and gases' shapes were redone after its first scores. On 69 measured crystals the enthalpy's mean error was 13% in rev-vdW-DF2, 13% in r²SCAN-D4, 19% in r²SCAN+rVV10 and 11% in PBE0-D4, with biases of +8%, +3%, +17% and +3%. Part of that is the measurements', as two of one compound differ by 13% on average, in the 39 that have several. In rev-vdW-DF2 the change between 92 like pairs was off by 14 kJ/mol (81% of its mean size), with the right sign in 40 of the 53 changes of 10 kJ/mol or more. On 29, the kelvins at which a measured pressure is reached were off by 8%, 12%, 8% and 12%, in that order of methods, and the pressures by a mean 1.0, 1.6, 1.0 and 1.7 powers of ten. For the 16 metal-organics, hypothetical packings included, log10 of the calculated pressure over the measured one averaged +1.2, +1.9, +0.1 and +2.4, and 9 M(acac)3's entropies of sublimation were 12 to 20% too high, which r²SCAN+rVV10's high enthalpies offset. Hypothetical packings were off by 24% in 25 enthalpies and 15% in 6 temperatures, in rev-vdW-DF2. The worst temperature, ZrBr4's, was off by -44%."], "members": [{"member": "Sc(C5HMe4)2(allyl) (C5HMe4 is Cc1c(C)c(C)[cH-]c1C; allyl is C=C[CH2-]) in P2_1/c, COD 4102821", "rev-vdW-DF2": 128.8, "r²SCAN-D4": 111.9, "r²SCAN+rVV10": 132.3, "PBE0-D4": 104.8}, {"member": "Sc(C5Me5)2(allyl) (C5Me5 is Cc1c(C)c(C)[c-](C)c1C; allyl is C=C[CH2-]) in I-4, hypothetical, packed as its analogue in COD 1100826", "rev-vdW-DF2": 128.2, "r²SCAN-D4": 113.6, "r²SCAN+rVV10": 133.9, "PBE0-D4": 105.1}], "agreement": {"margin": 2.0, "all methods": {"on_each_member's_sign": {"agree": 2, "disagree": 0}, "on_each_pair's_order": {"agree": 0, "disagree": 0, "too_close_to_tell": 1}}, "r²SCAN-D4 against rev-vdW-DF2": {"on_each_member's_sign": {"agree": 2, "disagree": 0}, "on_each_pair's_order": {"agree": 0, "disagree": 0, "too_close_to_tell": 1}, "mean_difference": -15.8, "mean_absolute_difference_as_percent_of_the_mean_size": 12.3, "mean_absolute_difference_in_changes_between_members_as_percent_of_their_mean_size": null}, "r²SCAN+rVV10 against rev-vdW-DF2": {"on_each_member's_sign": {"agree": 2, "disagree": 0}, "on_each_pair's_order": {"agree": 0, "disagree": 0, "too_close_to_tell": 1}, "mean_difference": 4.6, "mean_absolute_difference_as_percent_of_the_mean_size": 3.6, "mean_absolute_difference_in_changes_between_members_as_percent_of_their_mean_size": null}, "PBE0-D4 against rev-vdW-DF2": {"on_each_member's_sign": {"agree": 2, "disagree": 0}, "on_each_pair's_order": {"agree": 0, "disagree": 0, "too_close_to_tell": 1}, "mean_difference": -23.6, "mean_absolute_difference_as_percent_of_the_mean_size": 18.3, "mean_absolute_difference_in_changes_between_members_as_percent_of_their_mean_size": null}}}]}